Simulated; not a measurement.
{"formula": "BaTe5", "space_group": "Cmmm", "property": "relaxed structure and formation energy", "method": {"name": "r²SCAN+rVV10", "program": "dft"}, "notes": ["A learned potential took the relaxation's first steps, and DFT finished it. No distortion of lower symmetry was looked for, except any that an order of spins or orbitals brings, so the crystal may be unstable against one.", "The values with spin–orbit coupling rest on a further run, with no atom moved. All the others leave it out.", "The hull is built from a list of measured and predicted phases of these elements, in the same method. Most of those were relaxed by a learned potential and then loosely by DFT, which in a few left the potential's cell as it was.", "The states at the Fermi level are averaged over about 0.1 eV.", "A label such as Te1 counts that element's sites, in the structure's order.", "The formation energy is relative to bcc Ba and trigonal Te.", "Our list of phases has no other structure of this formula, so none was compared."], "structure": {"cell": {"a": 5.861, "b": 14.086, "c": 4.849}, "sites": [["Ba", "2a", 0, 0, 0], ["Te", "2c", 0.5, 0, 0.5], ["Te", "4i", 0, 0.3553, 0], ["Te", "4j", 0, 0.2228, 0.5]], "relaxed_in": "r²SCAN+rVV10", "before_relaxation": {"source": "a calculated one from the Alexandria database", "space_group": "Cmmm", "cell": {"a": 5.899, "b": 14.301, "c": 4.895}, "sites": [["Ba", "2a", 0, 0, 0], ["Te", "2c", 0.5, 0, 0.5], ["Te", "4i", 0, 0.3567, 0], ["Te", "4j", 0, 0.2238, 0.5]]}}, "values": {"formation_energy_eV_per_atom": -0.611, "energy_above_hull_meV_per_atom": 112, "cohesive_energy_eV_per_atom": 3.07, "band_gap_eV": 0.0, "states_at_fermi_level_per_eV_per_atom": 0.48, "unenhanced_sommerfeld_coefficient_mJ_per_K2_per_mol_of_atoms": 1.12, "density_g_per_cm3": 6.43, "volume_Å3_per_atom": 33.36, "magnetic_order": "none", "formation_energy_with_spin_orbit_eV_per_atom": -0.61, "band_gap_with_spin_orbit_eV": 0.0, "states_at_fermi_level_with_spin_orbit_per_eV_per_atom": 0.51, "dimensions_of_bonding": 3, "is_polar": false, "nearest_neighbours_Å": {"Te–Te": 3.03, "Ba–Te": 3.57}, "neighbours": {"Ba": "12 Te (4 at 3.57, 4 at 3.80 and 4 at 3.97 Å)", "Te1": "4 Te at 3.17 Å and 4 Ba at 3.80 Å", "Te2": "4 Te (2 at 3.06 and 2 at 3.17 Å) and 2 Ba at 3.57 Å", "Te3": "4 Te (2 at 3.03 and 2 at 3.06 Å) and 2 Ba at 3.97 Å"}, "lowest_mixture_of_other_formulas": [{"formula": "BaTe3", "space_group": "P-42_1m", "share_of_atoms": 0.667, "formation_energy_eV_per_atom": -1.085, "structure_is_from": "the Materials Project"}, {"formula": "Te", "share_of_atoms": 0.333}], "energy_above_that_mixture_meV_per_atom": 112}, "notes_on_the_results": {"notes": ["Through its 12 Te, Ba shares faces with 4 Ba, and corners with 4 Ba.", "No moments survive from a start with parallel spins."], "on_the_method": {"known_error": "On compounds with a large volume per atom in our tests, it missed measured formation enthalpies by 0.06 eV per atom and volumes by 1.7% on average. Its competing phases and elements may have used any of our builds. Put on one zero, their energies agreed within 0.13 meV per atom in nine of ten, but about one magnetic run in fifty ended in another state."}}, "run_times": {"relaxation_and_ground_state": ["The learned potential PET-MAD, first guess at the structure, which DFT may not use (6 atoms): 9 s on 4 vCPUs (Intel Xeon).", "r²SCAN+rVV10 single point, 4 runs (6 atoms): from 7 s (160 k-points, light settings) to 17 s (480 k-points) on 4 vCPUs (AMD EPYC), summing to 48 s.", "r²SCAN+rVV10 relaxation (6 atoms, 200 k-points, 7 steps): 10 s on 16 vCPUs (AMD EPYC).", "r²SCAN+rVV10 single point with band energies (6 atoms, 216 k-points, bands at 200 k-points): 9 s on 16 vCPUs (AMD EPYC).", "r²SCAN+rVV10 single point with density of states (6 atoms, 90 k-points, 720-point k-mesh for the density of states): 14 s on 4 vCPUs (AMD EPYC).", "r²SCAN+rVV10+SOC single point with density of states (6 atoms, 90 k-points, 720-point k-mesh for the density of states): 23 s on 16 vCPUs (AMD EPYC).", "Together these used 16 vCPU-minutes."]}}